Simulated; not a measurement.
{"property": "migration barrier of a dopant or an impurity", "host": "WS2", "host_structure": "bulk 2H", "guest": "P", "defect": "interstitial P", "charge": 1, "unpaired_electrons": 0, "choice_of_charge": "A rough first look in r²SCAN tried the charges +3, +1, 0 and −1. This one was taken as the lowest of those over part of the gap. It needn't be the stable one at a given Fermi level.", "definition": "The highest point of the lowest path that was found on which the guest can travel without end in at least one direction, counted from the defect's lowest form (a form is a relaxed local minimum), at a fixed charge and spin. As for diffusion in equilibrium, the path needn't pass through that form, though a guest that starts there has to get out of it first. The guest may take a host atom's site while that atom stays beside it (within 3.3 Å for the lowest form, unless the path has a lower one, and about 4.7 Å on the way, or 0.3 Å more in the larger cell). It leaves out the energy to form the defect, and any trapping at others.", "method": "Plane-wave PAW DFT in our DFT code, on the host's measured lattice (Schutte et al., 1987, doi:10.1016/0022-4596(87)90057-0), with the supercell fixed and all atoms free, but for one far atom in each layer, whose two coordinates along the layer were fixed to keep the layers in register. Forms were relaxed from many starts and joined by climbing-image elastic bands, in r²SCAN at 420 eV, in 72 sites with one mean-value k-point. The search then went on from its low forms and hops in 192 sites with one mean-value k-point. In all it took 186 relaxations and 128 bands in r²SCAN. r²SCAN's barrier is from single points on the deciding structures, at 520 eV with 2×2×2 k-points. HSE06's adds to each of those the change from r²SCAN to HSE06 in the 72-site cell, where both relaxed the forms and the bands. HSE06 had no search of its own. The barrier has no spin polarisation. Single points at 420 eV, with the searches' k-points, then tested the lowest form and the highest saddle against r²SCAN's triplet and, if that lay under 2.5 eV above, against a start with opposite spins. Warnings about magnetism can come from those. A charged cell has a uniform background, and no correction, which would nearly cancel in a barrier. There is no zero-point, thermal, spin–orbit or added dispersion term.", "known_errors": "Against measured barriers of interstitials, r²SCAN missed 13 in covalent semiconductors, mostly silicon, by 0.11 eV on average (at worst 0.75 too low); 5 of H, Li and He in TiO₂, SnO₂ and In₂O₃ by 0.42 eV on average (at worst 1.15 too low); and 10 loosely measured ones, most in nitrides, by 0.43 eV on average (at worst 1.15 too low). HSE06 did about as well. None was of a halogen or in HfO₂, ZrO₂ or Al₂O₃, and a measured barrier can include trapping or be along a harder direction. The search can miss a lower form or path. A second one, with other random starts and twice the effort, moved 3 of 97 barriers by over 0.1 eV. VASP, on the same structures, came within 0.02 eV of 18 r²SCAN barriers of closed-shell defects in hosts with a gap, on average, and 0.11 at worst.", "doubts": ["Some of these results are doubtful; see the notes after them."], "migration_barrier_eV": {"r2SCAN": null, "HSE06": null}, "why_null": {"r2SCAN": "At the lowest form, r²SCAN has a spin-polarised state 0.07 eV lower, in which holes have spread into the host's valence band, so the defect doesn't hold this charge there.", "HSE06": "At the lowest form, r²SCAN has a spin-polarised state 0.07 eV lower, in which holes have spread into the host's valence band, so the defect doesn't hold this charge there."}, "path": {"about": "Structures and energies here are r²SCAN's as relaxed, before the final single points, and energies count from form A. A letter stands for all of a form's copies by symmetry, and a hop may be taken either way. Up to five of the lowest forms are listed, with those on the path. Other atoms than those named may lie well off their sites.", "forms": {"A": {"r2SCAN_energy_eV": 0.0, "is": "P 0.5 Å from a site of S, with a displaced S atom 1.9 Å from it. Nearest to the guest are 1 S at 1.90 Å and 3 W at 2.32 to 2.35 Å."}, "B": {"r2SCAN_energy_eV": 0.31, "is": "P 0.6 Å from a site of S, with a displaced S atom 1.9 Å from it. Nearest to the guest are 1 S at 1.92 Å and 2 W at 2.28 Å."}, "C": {"r2SCAN_energy_eV": 0.41, "is": "P between the sites. Nearest to the guest are 1 S at 1.99 Å, 1 S at 2.37 Å and 1 W at 2.43 Å."}, "D": {"r2SCAN_energy_eV": 0.49, "is": "P on a site of S, with a displaced S atom 2.1 Å from it. Nearest to the guest are 1 S at 2.09 Å and 3 W at 2.38 to 2.44 Å."}, "E": {"r2SCAN_energy_eV": 0.59, "is": "P between the sites. Nearest to the guest are 3 S at 2.10 to 2.27 Å."}}, "hops": [{"hop": 1, "between": ["E", "E"], "largest_moves": "P by 1.7 Å", "r2SCAN_energies_along_it_eV": [0.61, 0.6, 0.75, 0.6, 0.61], "is_the_highest": true}], "a_sequence_of_hops_that_repeats": [1], "at_the_highest_saddle": "Nearest to the guest are 2 S at 2.13 to 2.14 Å.", "r2SCAN_top_of_the_lowest_path_found_that_passes_through_A_as_relaxed_eV": 1.51}, "r2SCAN_as_relaxed_by_sites_in_the_supercell_eV": {"72": 0.51, "192": 0.75, "72, for the larger cell's form and saddle": 0.52}, "structures": {"about": "The cells are the host's measured ones. The atoms are those within 4.5 Å of the guest, in Å from it, as r²SCAN relaxed them. The saddle needn't lie beside the lowest form.", "space_group": "P6_3/mmc (194)", "conventional_cell_ang": [[3.153, 0.0, 0.0], [-1.577, 2.731, 0.0], [0.0, 0.0, 12.323]], "supercell_ang": [[12.612, 0.0, 0.0], [-6.306, 10.922, 0.0], [0.0, 0.0, 24.646]], "lowest_form": ["P 0.00 0.00 0.00", "S 0.23 0.13 -1.88", "W -1.63 -0.94 1.34", "W 1.67 -0.93 1.36", "W 0.03 1.92 1.36", "S 0.01 0.01 2.87", "S -1.55 -2.68 -0.32", "S -3.10 0.00 -0.32", "S 1.59 -2.68 -0.31", "S -1.53 2.72 -0.31", "S 3.14 0.00 -0.30", "S 1.57 2.72 -0.30", "W 0.02 -3.63 1.23", "W -3.14 1.83 1.22", "W 3.17 1.83 1.24", "S -1.59 -0.91 -3.75", "S 1.61 -0.94 -3.78", "S -0.01 1.87 -3.78", "S -3.21 0.04 2.83", "S -1.57 -2.79 2.83", "S 1.60 -2.79 2.83", "S -1.62 2.79 2.83", "S 3.24 0.04 2.84", "S 1.65 2.79 2.84"], "highest_saddle": ["P 0.00 0.00 0.00", "S 0.97 -0.56 1.82", "S -0.97 0.56 -1.82", "S -0.74 2.25 1.59", "S 0.74 -2.25 -1.59", "S 2.32 0.48 -1.59", "S -2.33 -0.49 1.59", "W 0.74 -0.42 -3.18", "W -0.74 0.42 3.18", "S 2.41 2.23 1.61", "S -2.41 -2.23 -1.61", "S 0.72 3.20 -1.62", "S -0.73 -3.20 1.62", "W 2.47 0.46 3.26", "W 0.83 -2.37 3.26", "W -0.84 2.37 -3.26", "W -2.47 -0.46 -3.26", "S 3.98 -0.48 1.63", "S 2.40 -3.22 1.63", "S -3.99 0.48 -1.63", "S -2.41 3.22 -1.63"]}, "notes_on_the_results": {"doubts": ["r²SCAN's barrier changed by +0.24 eV from the smaller supercell to the larger, so it may not be converged in the cell's size. The larger has twice as many layers but is only 15% wider, so the guest is hardly more dilute along them.", "In r²SCAN, at the lowest form, a mostly empty level lies below the host's valence edge, so the defect may not quite hold this charge there."]}, "warnings_in_any_run_including_those_set_aside": {"cutoff_below_recommended": "The cutoff of 420 eV is below the recommended 500 eV.", "lost_moment": "An atom or the cell lost its initial magnetic moment.", "changed_spin": "The magnetic moment of an atom or the cell changed by 0.1 Bohr magnetons between two SCF runs.", "neb_end_point": "The last end point has a residual force of 0.254 eV/Å, so the barrier from this end point is underestimated.", "barrier_in_doubt": "The path is highest at an end point, so it has no barrier, to the accuracy of force_tolerance.", "changed_orbitals": "An atom's p, d or f electrons moved to other orbitals or atoms between two SCF runs.", "neb_electronic_states": "The barrier may be based on energies from two different electronic states.", "gap_may_close": "The band gap may be spurious or overestimated because this calculation uses exact exchange with too few k-points."}, "run_times": ["a first look at one charge, with several r²SCAN relaxations side by side, in our DFT code (73 atoms): 308 s on 16 vCPUs (AMD EPYC).", "a stretch of the search, which is many r²SCAN relaxations and elastic bands, in our DFT code, 4 runs (73 to 193 atoms): 5,485 to 6,569 s each on 16 vCPUs (AMD EPYC).", "r²SCAN single point, in our DFT code, 2 runs (73 atoms): 16 to 22 s each on 16 vCPUs (AMD EPYC).", "r²SCAN single point, at the higher cutoff and on the finer mesh, in our DFT code, 4 runs (193 atoms): 216 to 226 s each on 16 vCPUs (AMD EPYC).", "relaxations in r²SCAN and then in HSE06, in our DFT code (73 atoms): 134 s on 16 vCPUs (AMD EPYC).", "elastic bands in r²SCAN and then in HSE06, with their ends' relaxations, in our DFT code, 3 runs (73 atoms): 642 to 663 s each on 16 vCPUs (AMD EPYC).", "HSE06 single point, in our DFT code (73 atoms): 40 s on 16 vCPUs (AMD EPYC).", "r²SCAN single points that test a closed shell against spin-polarised states, in our DFT code (193 atoms): 615 s on 16 vCPUs (AMD EPYC).", "r²SCAN and HSE06 single points that test a closed shell against spin-polarised states, in our DFT code, 2 runs (73 atoms): 497 to 504 s each on 16 vCPUs (AMD EPYC)."]}